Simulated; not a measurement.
{"formula": "VCl2", "space_group": "P-3m1", "property": "relaxed structure and ground state", "method": {"name": "PBE+D3", "program": "dft", "in_general": "The crystal is relaxed with density functional theory in a plane-wave PAW code, using PBE+D3, with spin. That is PBE, a GGA functional, with the D3(BJ) correction for dispersion forces. DFT starts from a learned potential's guess (PET-MAD or PET-OMat) where that lies near the starting structure, and from the starting structure too where the guess goes far. A few collinear magnetic orders are tried wherever a moment survives, and the relaxation keeps the starting symmetry unless such an order lowers it. All this is at 0 K, for perfectly ordered crystals, without zero-point energy, spin–orbit coupling or a Hubbard U."}, "caution": "Some of these results are doubtful; see the notes after them.", "values": {"volume_Å3_per_atom": 20.26, "density_g_per_cm3": 3.33, "formation_energy_eV_per_atom": -1.252, "band_gap_eV": 1.5, "least_direct_gap_eV": 1.52, "magnetic_order": "antiferromagnetic", "net_spin_moment_μB_per_formula_unit": 0.0, "largest_atomic_spin_moment_μB": 2.25}, "structure": {"cell": {"a": 3.46, "c": 5.864}, "sites": [["V", "1a", 0, 0, 0], ["Cl", "2d", "1/3", "2/3", 0.2419]], "relaxed_in": "PBE+D3", "starting_structure": "a calculated one from the Materials Project", "before_relaxation": {"space_group": "P-3m1", "cell": {"a": 3.639, "c": 6.091}, "sites": [["V", "1a", 0, 0, 0], ["Cl", "2d", "1/3", "2/3", 0.2217]]}}, "measured": ["Measured at an unlisted temperature: a = 3.600 Å and c = 5.830 Å (Acta Chemica Scandinavica 13, 2146, 1959; COD 1528165). The relaxed volume is 7.1% smaller. Only the cell is compared, since that entry's coordinates are uncertain."], "notes_on_the_results": {"notes": ["Relaxed VCl₂: space group P-3m1, 3 atoms in the primitive cell, 20.26 Å³ per atom, 3.33 g/cm³", "Neighbours: V has 6 Cl at 2.45 Å [VCl₆ octahedron]. Cl has 3 V at 2.45 Å. The shortest V–V distance is 3.46 Å.", "The strongest bonds, judged by their lengths, form layers, and the shortest contact between those is Cl–Cl at 3.63 Å.", "Formation energy: −1.252 eV per atom, from bcc V (space group Im-3m) and Cl₂ molecules.", "Magnetism: antiferromagnetic, with no net moment. Spins are opposed in 2/3 of the V–V pairs at 3.46 Å. The moments within atomic spheres, whose radii are about 0.4 of each atom's shortest bond and so grow with it, are V ±2.25 μB.", "This is the lowest state found from 14 collinear starts. On one structure close to the final one, rougher runs with fewer k-points give the states these energies in meV per V, by the share of V–V pairs that are opposed: this order (2/3 at 3.46 Å, all at 5.86 Å and 1/3 at 5.99 Å), −165; 2/3 at 3.46 Å, all at 5.86 Å and 2/3 at 5.99 Å, −160; 2/3 at 3.46 Å, none at 5.86 Å and 2/3 at 5.99 Å, −160; parallel, 0. With each relaxed and with the full k-points, this state lies 124 meV per V below parallel spins. The list leaves out further states, from +0.5 up.", "By our own fit to the orders' energies, the V–V pairs at 3.46 Å favour opposed spins, yet this order has 1/3 of them parallel. So a non-collinear order, which this search leaves out, is likely to be lower on the undistorted crystal, although this order's distortion can make up for that.", "This order strains the crystal by up to 1.4% and shifts atoms by up to 0.09 Å, which is averaged out in the structure above. Before that averaging, V has 6 Cl (2 at 2.44, 2 at 2.45 and 2 at 2.47 Å).", "Band gap (PBE+D3): 1.50 eV, indirect. The least direct gap is 1.52 eV. That is in the zone of the magnetic cell, which is 4 times as large as the crystal's primitive cell and folds its bands."]}, "run_times": {"this_calculation": ["PBE+D3 single point, 20 runs: from 4 s (3 atoms, 196 k-points, spin-polarised) to 12 s (12 atoms, 144 k-points, spin-polarised, light settings) on 4 vCPUs (Intel Xeon), summing to 2.2 min.", "PBE+D3 relaxation, 6 runs (spin-polarised): from 5 s (3 atoms, 196 k-points, 2 steps) to 24 s (12 atoms, 32 k-points, 8 steps) on 4 vCPUs (Intel Xeon), summing to 72 s.", "PBE+D3 relaxation, 2 runs (spin-polarised, 2 steps): 5 s (6 atoms, 576 k-points) and 6 s (12 atoms, 288 k-points) on 16 vCPUs (AMD EPYC).", "PBE+D3 single point with band energies, 3 runs (12 atoms, 288 k-points, spin-polarised): from 7 s (bands at 52 k-points) to 17 s (bands at 85 k-points) on 16 vCPUs (AMD EPYC), summing to 33 s.", "s-dftd3, D3 dispersion energies at several volumes (3 atoms): 1 s on 4 vCPUs (AMD EPYC).", "Together these used 26 vCPU-minutes."]}}